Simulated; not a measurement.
{"formula": "Ti5NbSn2", "space_group": "P-4m2", "property": "Mössbauer parameters", "of": {"nucleus": "119Sn"}, "method": {"name": "r²SCAN", "program": "dft", "known_error": "In our tests its isomer shifts missed 27 measured ones by 0.12 mm/s on average, and its splittings were typically a quarter off, and too large for tin(II)."}, "notes": ["The parameters are for atoms at rest. Velocities are for the γ ray of 23.87 keV. The splitting has the sign of eQVzz, for the excited level's tabulated quadrupole moment Q of −132 mb (Stone, IAEA, INDC(NDS)-0833, 2021).", "The hyperfine field rests on the calculated magnetic order, leaves out its orbital and dipolar parts, and isn't given as a value. At Sb in Pd₂MnSb it was 15% too large (Phys. Rev. C 13, OSTI 7362589).", "The isomer shift is against CaSnO₃ or SnO₂, from the density at the nucleus by a straight line that is fitted to the measured shifts of 27 sites. How well it ranks similar crystals hasn't been tested.", "Spin–orbit coupling is left out, which can move the gradients at and beside Sn. In our tests it moved some heavy elements' by next to nothing, and Bi's in Bi₂Se₃ by over half.", "The gradients are those of the magnetic state, whose order, uneven filling of the orbitals or slight distortion can give a site a gradient or an asymmetry that the structure's symmetry forbids.", "The remaining notes are on the crystal's structure and ground state.", "r²SCAN can give a metal moments that are too large, or that the real one lacks, and can choose the wrong order."], "values": {"sites": {"Sn": {"isomer_shift_mm_per_s": 1.48, "quadrupole_splitting_mm_per_s": 0.16, "Vzz_1e21_V_per_m2": -1.78, "asymmetry": 0.57, "Vzz_axis": "along c", "contact_hyperfine_field_T": null}}}, "structure": {"cell": {"a": 5.3, "c": 5.195}, "sites": [["Ti", "1a", 0, 0, 0], ["Ti", "4k", 0.2511, 0.5, 0.2581], ["Nb", "1d", 0, 0, 0.5], ["Sn", "2g", 0, 0.5, 0.754]], "relaxed_in": "r²SCAN", "starting_structure": "a calculated one from the Open Quantum Materials Database"}, "ground_state": {"method": "r²SCAN", "program": "dft", "energy_above_hull_meV_per_atom": 29, "magnetic_order": "ferromagnetic"}, "notes_on_the_results": {"notes": ["At Sn the calculation gives a contact hyperfine field of −27.5 T, counted as positive along the crystal's net spin moment.", "By Löwdin's projections, Sn's valence shell holds 1.33 s and 3.40 p electrons, of which the p orbital along the axis of Vzz holds 1.15 electrons, and the two across it 1.13 each on average. These counts move charge from anions to cations, so they compare only between sites with like neighbours, and to about 0.03 electron. In our tests an imbalance of under 0.2 electron followed the gradient poorly. In a few test crystals an s electron was worth about +3.6 mm/s of shift, and a p electron −0.4."]}, "run_times": {"this_property": ["r²SCAN single point with electric field gradients, 2 runs (8 atoms, spin-polarised): 54 s (1,296 k-points) and 1.7 min (2,662 k-points) on 16 vCPUs (AMD EPYC).", "r²SCAN single point (8 atoms, 600 k-points, spin-polarised): 2.0 min on 4 vCPUs (AMD EPYC).", "Together these used 50 vCPU-minutes."]}}